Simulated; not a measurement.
{"formula": "CaB2S4", "space_group": "Cccm", "property": "relaxed structure and formation energy", "method": {"name": "r²SCAN", "program": "dft", "known_error": "On compounds other than oxides and halides in our tests, it missed measured formation enthalpies by 0.06 eV per atom and volumes by 1.6% on average. Its competing phases and elements may have used any of our builds. Put on one zero, their energies agreed within 0.13 meV per atom in nine of ten, but about one magnetic run in fifty ended in another state."}, "notes": ["A learned potential took the relaxation's first steps, and DFT finished it. No distortion of lower symmetry was looked for, except any that an order of spins or orbitals brings, so the crystal may be unstable against one.", "The hull is built from a list of measured and predicted phases of these elements, in the same method. Most of those were relaxed by a learned potential and then loosely by DFT, which in a few left the potential's cell as it was.", "A label such as S1 counts that element's sites, in the structure's order.", "The formation energy is relative to fcc Ca, α-rhombohedral B and orthorhombic S₈.", "The gap in r²SCAN is typically 20 to 30% too narrow, by our tests."], "structure": {"cell": {"a": 5.179, "b": 9.852, "c": 9.879}, "sites": [["Ca", "4a", 0, 0, 0.25], ["B", "8l", 0.0004, 0.2549, 0], ["S", "8k", 0.25, 0.25, 0.1454], ["S", "8l", 0.2427, 0.8955, 0]], "relaxed_in": "r²SCAN", "before_relaxation": {"source": "a guess, made by putting other elements into another crystal's structure, and relaxing or resizing it with learned potentials", "space_group": "Cccm", "cell": {"a": 5.169, "b": 9.881, "c": 9.913}, "sites": [["Ca", "4a", 0, 0, 0.25], ["B", "8l", 0.0002, 0.2542, 0], ["S", "8k", 0.25, 0.25, 0.1447], ["S", "8l", 0.2432, 0.8951, 0]]}}, "values": {"formation_energy_eV_per_atom": -1.059, "energy_above_hull_meV_per_atom": 0, "cohesive_energy_eV_per_atom": 4.81, "band_gap_eV": 2.5, "gap_is_direct": false, "least_direct_gap_eV": 2.54, "density_g_per_cm3": 2.5, "volume_Å3_per_atom": 18.0, "magnetic_order": "none", "dimensions_of_bonding": 3, "is_polar": false, "nearest_neighbours_Å": {"B–S": 1.92, "Ca–S": 2.96}, "neighbours": {"Ca": "8 S (4 at 2.96 and 4 at 2.97 Å)", "B": "4 S (1 at 1.92, 2 at 1.93 and 1 at 1.94 Å)", "S1": "2 B at 1.93 Å (84° apart) and 2 Ca at 2.97 Å", "S2": "2 B at 1.92 and 1.94 Å (84° apart) and 2 Ca at 2.96 Å"}, "lowest_mixture_of_other_formulas": [{"formula": "B2S3", "space_group": "Cm", "share_of_atoms": 0.714, "formation_energy_eV_per_atom": -0.5, "structure_is_from": "our own calculations"}, {"formula": "CaS", "space_group": "Fm-3m", "share_of_atoms": 0.286, "formation_energy_eV_per_atom": -2.461, "structure_is_from": "the Materials Project"}], "energy_above_that_mixture_meV_per_atom": 0}, "notes_on_the_results": {"notes": ["Through its 8 S, Ca shares edges with 2 Ca and 4 B, and corners with 4 Ca and 8 B. Through its 4 S, B shares edges with 2 Ca and 2 B, and corners with 4 Ca.", "Another structure of this formula, one built by analogy with a form of SrB₂S₄, in space group P2_1/c, lies 13 meV per atom above the crystal.", "The relaxed crystal is itself among the listed phases, one built by analogy with a form of CaGa₂S₄.", "No moments survive from a start with parallel spins.", "The band gap is indirect, from Γ to the zone-boundary point k = (0, 1, 0). The least direct gap lies at the zone-boundary point k = (0, 1, 0). Here k is in the reciprocal axes of the conventional cell."]}, "run_times": {"relaxation_and_ground_state": ["The learned potential PET-MAD, first guess at the structure, which DFT may not use (14 atoms): 10 s on 4 vCPUs (Intel Xeon).", "r²SCAN single point, 2 runs (14 atoms): 13 s (180 k-points) and 14 s (48 k-points, spin-polarised) on 4 vCPUs (AMD EPYC).", "r²SCAN relaxation (14 atoms, 48 k-points, 5 steps): 12 s on 4 vCPUs (AMD EPYC).", "r²SCAN single point with band energies, 2 runs (14 atoms, 48 k-points): 9 s (bands at 8 k-points) and 14 s (bands at 55 k-points) on 4 vCPUs (AMD EPYC).", "Together these used 4.8 vCPU-minutes."]}}